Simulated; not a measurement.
{"material": "amorphous SiO₂/largely crystalline HfO₂ with an oxide layer of 50% Al and 50% Bi", "family": "dipole layers between amorphous silica and largely crystalline hafnia", "design": {"dopant": "Bi", "codopant": "Al", "share": 50}, "added_cations_1e14_per_cm2": {"Al": 3.63, "Bi": 3.63}, "method": "Learned potentials made this structure. NEP89 quenched the two films, and PET-MAD relaxed them, and then, with every mass set to 25 u, melted the middle of the stack at 5000 K, held it at 3200 K for 4.5 ps, cooled it to 1400 K in 9 ps and then to 100 K, and relaxed it. r²SCAN at 500 eV (PAW, Γ point, dipole correction) then relaxed it for up to 12 steps, towards 0.12 eV/Å. Atoms tagged 0 stayed where the potentials put them, and those tagged 2 moved as one body. The undoped stacks' and crystalline oxides' values were calculated beforehand in the DFT code, with the same PAW files. A threshold shift is the vacuum step of a blank, which is the same stack with a layer of HfO₂, less this stack's.", "check_against_measurements": "This method missed its check: for six elements, differences between mean shifts were 0.32 V off, where 0.25 was allowed and predicting no change gives 0.44. That supports a large change's direction, and not its size. The other quantities are unchecked. Measured with Al alone, in other stacks: +40 mV for each 10¹⁴/cm² (Suarez-Segovia et al., IEEE Electron Device Letters), and +0.12 V for 0.56 nm of its oxide (Zheng et al., IEEE Transactions on Electron Devices, 2022). No measured shift was compared for Bi.", "limits": "There is no silicon channel, gate metal or fixed charge, and the layer was put at the interface by hand. The potentials have no explicit long-range electrostatics. PET-MAD's energies favour large dipoles more than r²SCAN's do, so it probably exaggerates differences between layers. The slab's free faces can set its gap. The melt's height is fixed by an assumed volume for each oxide, which the added thickness mostly repeats.", "note": "This is one small glass. Its step scatters from glass to glass by 0.6 to 1.2 V, depending on the layer, so only the mean of many is a prediction. A state's shares are as the DFT code divides it among the atoms, and another division would give other shares.", "zero_of_the_shifts": "The blank only adds HfO₂ to HfO₂, which should shift nothing, yet its vacuum step lies 0.26 ± 0.05 V from that of the stack with no layer, for an unknown cause. So the zero of these shifts is unsure by about that much, and those from the blank were mostly more negative than the measured ones.", "threshold_shift_of_all_cells_V": {"mean": -0.333, "standard_error": 0.073, "cells": 126, "mean_from_the_stack_with_no_layer": -0.07}, "r2SCAN": {"vacuum_step_hafnia_less_silica_eV": -1.739, "slab_gap_eV": 4.044, "highest_filled_state_shares": {"Si": 0.02, "O": 0.83, "Hf": 0.02, "Al": 0.01, "Bi": 0.13}, "lowest_empty_state_shares": {"Si": 0.0, "O": 0.39, "Hf": 0.6, "Al": 0.0, "Bi": 0.01}, "threshold_shift_V": 0.321, "largest_force_left_eV_per_angstrom": 0.108, "dopants": {"Al": {"effective_coordination_number": 3.93, "oxygen_bond_angstrom": 1.75, "share_of_its_oxygens_on_Si": 0.17, "share_of_its_oxygens_on_Hf": 0.58}, "Bi": {"effective_coordination_number": 3.55, "oxygen_bond_angstrom": 2.214, "share_of_its_oxygens_on_Si": 0.38, "share_of_its_oxygens_on_Hf": 0.46}}, "Si_O_Si_bridges": 44, "oxygens_on_one_Si": 8, "O_O_bonds": 0}, "structure_from_the_learned_potentials": {"cell_angstrom": [10.5, 10.5, 29.0], "elements": "Si O O Si Si Si Si O O Si Si O Si O O O O O O Si O O Si O O O O Si O Si O Si O O O O O O Si O O O Si O Si O Si Si O Si O Si Si O O Si O O O O O O O Si O Si O O O O O O O O O Hf Hf Hf O O O Hf O Hf O Hf O Hf Hf Hf O O O Hf O O Hf Hf O O Hf Hf O O O Hf O O Hf O O Hf O O O O O Hf Hf O O Hf O O Hf O O Hf Hf O O O O O O O O O O O Hf O O O Al O O O Bi O Al O O Al Bi O O O O Al O Bi O Bi", "tags": "00011000001101010111011001100101111101110100111110001101111001001010101012121222221222212211211211212121112211121121212211221222211121121121112211111111111111111111", "positions_angstrom": [[0.76, 0.581, 5.878], [4.452, 4.374, 8.044], [8.65, 3.185, 6.767], [4.393, 3.58, 11.84], [9.693, 5.013, 10.466], [4.683, 7.5, 6.577], [5.706, 1.906, 5.97], [0.191, 9.733, 6.584], [2.17, 0.05, 5.225], [8.631, 1.666, 6.178], [6.078, 7.121, 10.536], [4.484, 7.084, 10.264], [9.533, 9.768, 7.727], [7.268, 4.67, 13.684], [4.379, 6.017, 5.964], [0.192, 4.542, 11.69], [1.183, 1.844, 6.803], [1.687, 0.515, 10.967], [8.268, 4.624, 11.094], [8.386, 0.594, 12.69], [5.341, 3.475, 5.705], [5.789, 10.307, 9.399], [7.014, 4.638, 12.091], [3.704, 10.429, 7.48], [3.813, 7.754, 7.933], [4.326, 10.254, 11.535], [10.135, 6.594, 10.254], [9.352, 4.511, 7.37], [2.787, 3.875, 6.067], [0.732, 5.499, 12.93], [4.206, 8.718, 5.587], [9.855, 6.683, 15.4], [10.245, 10.1, 9.185], [6.27, 5.076, 16.29], [6.007, 3.408, 11.635], [6.938, 0.458, 11.868], [7.197, 1.58, 5.427], [6.413, 8.552, 11.205], [3.194, 4.384, 9.07], [6.316, 6.067, 11.716], [8.646, 0.603, 7.42], [3.695, 4.163, 10.54], [1.56, 3.396, 7.014], [2.054, 3.38, 8.559], [3.203, 7.225, 9.308], [1.658, 4.692, 13.931], [0.801, 7.546, 10.927], [3.261, 0.922, 11.069], [1.988, 8.086, 9.924], [7.62, 7.162, 7.726], [9.89, 1.242, 5.184], [4.726, 0.668, 8.51], [5.882, 10.057, 11.024], [3.614, 2.148, 12.11], [8.622, 8.436, 7.723], [0.171, 10.368, 10.751], [7.023, 6.864, 9.226], [3.775, 1.407, 9.598], [4.292, 4.59, 13.052], [9.582, 4.357, 8.966], [0.354, 4.46, 6.735], [0.139, 8.911, 11.459], [4.675, 0.869, 5.25], [4.265, 4.461, 6.419], [9.569, 0.761, 11.551], [3.661, 10.243, 5.855], [2.474, 5.82, 9.019], [8.454, 5.859, 7.142], [1.488, 6.724, 12.14], [5.608, 1.663, 7.587], [8.211, 1.91, 13.645], [6.298, 7.531, 6.839], [9.71, 5.03, 20.005], [6.512, 1.56, 23.813], [7.531, 8.599, 19.934], [5.074, 1.559, 22.288], [6.102, 1.526, 18.447], [10.329, 5.054, 22.283], [6.186, 10.308, 22.001], [8.957, 5.053, 23.752], [3.66, 6.814, 21.808], [10.324, 1.558, 22.285], [7.082, 3.538, 18.737], [5.071, 8.56, 22.293], [3.658, 10.312, 21.805], [7.659, 10.307, 23.386], [8.918, 3.299, 21.8], [3.218, 6.657, 19.717], [7.662, 6.807, 23.386], [7.662, 3.304, 23.384], [0.064, 8.138, 15.9], [10.313, 5.402, 16.296], [3.7, 8.564, 23.765], [0.566, 5.109, 18.171], [7.107, 6.551, 18.656], [8.912, 6.809, 21.801], [3.267, 10.332, 19.732], [8.719, 10.219, 19.624], [1.26, 8.559, 23.813], [10.099, 6.979, 18.314], [2.409, 6.809, 23.39], [8.8, 3.1, 19.707], [6.195, 3.307, 21.992], [10.084, 1.462, 19.976], [1.722, 10.284, 18.42], [3.283, 3.333, 19.738], [0.945, 3.306, 21.992], [6.518, 5.055, 23.813], [0.643, 1.423, 17.905], [3.823, 3.396, 15.334], [5.508, 8.155, 16.503], [2.411, 3.306, 23.387], [1.935, 3.538, 17.815], [4.787, 8.63, 20.077], [0.938, 6.808, 22.0], [7.097, 10.216, 18.099], [0.936, 10.31, 21.999], [8.791, 7.005, 19.764], [2.407, 10.31, 23.389], [8.952, 8.559, 23.756], [2.775, 8.793, 16.623], [6.027, 8.466, 18.467], [3.702, 1.559, 23.762], [3.667, 3.305, 21.804], [5.877, 5.033, 18.179], [6.187, 6.81, 22.002], [1.265, 5.056, 23.813], [10.323, 8.559, 22.285], [5.078, 5.056, 22.289], [4.575, 0.389, 15.264], [2.046, 6.576, 17.82], [10.04, 8.624, 20.224], [8.908, 10.309, 21.799], [4.753, 4.993, 20.102], [9.927, 3.241, 18.063], [6.512, 8.558, 23.816], [4.835, 1.567, 20.134], [4.512, 3.117, 18.004], [1.26, 1.562, 23.814], [2.392, 1.305, 16.635], [1.046, 8.443, 17.924], [2.26, 1.674, 19.767], [3.706, 5.058, 23.758], [8.952, 1.554, 23.758], [3.297, 4.845, 14.43], [10.074, 6.24, 13.835], [9.9, 10.037, 17.964], [2.265, 8.396, 19.72], [6.36, 6.48, 14.764], [7.564, 1.428, 19.854], [3.171, 2.857, 16.808], [4.505, 0.001, 18.073], [8.666, 9.834, 13.663], [3.839, 7.365, 16.581], [8.692, 2.922, 15.484], [3.801, 6.258, 15.278], [2.054, 5.003, 19.91], [9.948, 1.305, 16.147], [6.807, 2.019, 16.344], [3.518, 10.4, 16.54], [8.296, 7.182, 15.548], [8.822, 9.644, 15.795], [4.51, 6.692, 18.162], [5.48, 2.05, 14.568]]}, "structure_after_r2SCAN": {"cell_angstrom": [10.5, 10.5, 29.0], "elements": "Si O O Si Si Si Si O O Si Si O Si O O O O O O Si O O Si O O O O Si O Si O Si O O O O O O Si O O O Si O Si O Si Si O Si O Si Si O O Si O O O O O O O Si O Si O O O O O O O O O Hf Hf Hf O O O Hf O Hf O Hf O Hf Hf Hf O O O Hf O O Hf Hf O O Hf Hf O O O Hf O O Hf O O Hf O O O O O Hf Hf O O Hf O O Hf O O Hf Hf O O O O O O O O O O O Hf O O O Al O O O Bi O Al O O Al Bi O O O O Al O Bi O Bi", "tags": "00011000001101010111011001100101111101110100111110001101111001001010101012121222221222212211211211212121112211121121212211221222211121121121112211111111111111111111", "positions_angstrom": [[0.76, 0.581, 5.878], [4.452, 4.374, 8.044], [8.65, 3.185, 6.767], [4.413, 3.454, 11.769], [9.709, 4.979, 10.44], [4.683, 7.5, 6.577], [5.706, 1.906, 5.97], [0.191, 9.733, 6.584], [2.17, 0.05, 5.225], [8.631, 1.666, 6.178], [6.074, 7.01, 10.516], [4.488, 6.956, 10.229], [9.533, 9.768, 7.727], [7.245, 4.421, 13.59], [4.379, 6.017, 5.964], [0.269, 4.41, 11.525], [1.183, 1.844, 6.803], [1.639, 0.475, 10.94], [8.312, 4.534, 11.082], [8.279, 0.404, 12.633], [5.341, 3.475, 5.705], [5.748, 10.226, 9.356], [7.019, 4.478, 12.001], [3.704, 10.429, 7.48], [3.813, 7.754, 7.933], [4.246, 10.135, 11.465], [10.132, 6.569, 10.29], [9.352, 4.511, 7.37], [2.787, 3.875, 6.067], [0.719, 5.302, 12.825], [4.206, 8.718, 5.587], [9.609, 6.286, 15.23], [10.223, 10.035, 9.197], [6.022, 4.583, 16.122], [6.004, 3.292, 11.462], [6.837, 0.353, 11.803], [7.197, 1.58, 5.427], [6.353, 8.446, 11.188], [3.191, 4.375, 9.07], [6.321, 5.927, 11.671], [8.646, 0.603, 7.42], [3.65, 4.137, 10.558], [1.56, 3.396, 7.014], [2.054, 3.38, 8.559], [3.205, 7.187, 9.294], [1.57, 4.36, 13.764], [0.828, 7.477, 10.971], [3.212, 0.838, 11.025], [2.019, 8.035, 9.98], [7.62, 7.162, 7.726], [9.89, 1.242, 5.184], [4.726, 0.668, 8.51], [5.806, 9.935, 10.967], [3.606, 2.042, 12.072], [8.622, 8.436, 7.723], [0.139, 10.286, 10.761], [7.04, 6.812, 9.218], [3.77, 1.389, 9.596], [4.359, 4.358, 13.074], [9.582, 4.357, 8.966], [0.354, 4.46, 6.735], [0.177, 8.847, 11.502], [4.675, 0.869, 5.25], [4.265, 4.461, 6.419], [9.5, 0.631, 11.556], [3.661, 10.243, 5.855], [2.456, 5.801, 8.982], [8.454, 5.859, 7.142], [1.493, 6.593, 12.157], [5.608, 1.663, 7.587], [8.054, 1.674, 13.615], [6.298, 7.531, 6.839], [9.325, 4.546, 19.853], [6.095, 1.061, 23.639], [7.166, 8.104, 19.786], [4.657, 1.06, 22.113], [5.733, 1.043, 18.27], [9.913, 4.555, 22.109], [5.769, 9.809, 21.826], [8.54, 4.554, 23.577], [3.244, 6.315, 21.634], [9.907, 1.059, 22.11], [6.714, 3.078, 18.571], [4.655, 8.061, 22.119], [3.242, 9.813, 21.63], [7.242, 9.808, 23.211], [8.502, 2.8, 21.626], [2.828, 6.17, 19.542], [7.245, 6.308, 23.211], [7.246, 2.805, 23.209], [-0.216, 7.732, 15.782], [10.017, 4.961, 16.095], [3.284, 8.065, 23.591], [0.199, 4.638, 18.01], [6.73, 6.044, 18.519], [8.495, 6.31, 21.626], [2.901, 9.854, 19.551], [8.335, 9.738, 19.46], [0.843, 8.06, 23.638], [9.706, 6.492, 18.127], [1.992, 6.31, 23.215], [8.414, 2.621, 19.544], [5.778, 2.808, 21.818], [9.69, 0.975, 19.827], [1.395, 9.795, 18.202], [2.904, 2.856, 19.551], [0.529, 2.807, 21.818], [6.101, 4.556, 23.639], [0.3, 0.942, 17.77], [3.547, 2.867, 15.131], [5.257, 7.722, 16.366], [1.994, 2.807, 23.212], [1.598, 3.12, 17.596], [4.41, 8.168, 19.918], [0.522, 6.309, 21.825], [6.739, 9.732, 17.963], [0.52, 9.811, 21.824], [8.416, 6.503, 19.59], [1.99, 9.811, 23.215], [8.536, 8.06, 23.581], [2.465, 8.306, 16.48], [5.688, 7.966, 18.344], [3.285, 1.06, 23.587], [3.251, 2.806, 21.63], [5.502, 4.549, 17.98], [5.77, 6.31, 21.827], [0.849, 4.557, 23.638], [9.906, 8.06, 22.111], [4.662, 4.557, 22.114], [4.183, -0.109, 15.079], [1.663, 6.1, 17.724], [9.66, 8.126, 20.048], [8.492, 9.81, 21.624], [4.353, 4.505, 19.916], [9.582, 2.773, 17.923], [6.096, 8.059, 23.641], [4.425, 1.086, 19.965], [4.145, 2.645, 17.813], [0.843, 1.063, 23.64], [2.018, 0.855, 16.454], [0.685, 7.954, 17.774], [1.853, 1.208, 19.533], [3.289, 4.558, 23.583], [8.536, 1.054, 23.584], [3.171, 4.404, 14.322], [9.99, 5.966, 13.675], [9.546, 9.565, 17.819], [1.901, 7.927, 19.576], [6.111, 6.054, 14.621], [7.18, 0.957, 19.69], [2.813, 2.397, 16.601], [4.131, -0.441, 17.894], [8.491, 9.578, 13.532], [3.607, 6.973, 16.422], [8.328, 2.581, 15.496], [3.568, 5.78, 15.234], [1.659, 4.504, 19.758], [9.579, 0.876, 16.036], [6.434, 1.511, 16.228], [3.129, 9.941, 16.378], [8.047, 6.754, 15.338], [8.533, 9.273, 15.645], [4.162, 6.252, 18.008], [5.17, 1.505, 14.41]]}, "run_times": ["melt and quench of 2 cells with the learned potential PET-MAD, 64 runs (164 atoms): 3,528 to 5,524 s each on 4 vCPUs (AMD EPYC).", "r²SCAN relaxation, 128 runs (164 atoms): 132 to 892 s each on 16 vCPUs (AMD EPYC, Intel Xeon).", "HSE06 single point, 4 runs (164 atoms): 434 to 742 s each on 16 vCPUs (AMD EPYC, Intel Xeon)."]}